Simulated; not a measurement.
{"title": "Later ligand exchange, on hydroxylated α-Al₂O₃(0001), with 15.3 bridging OH per nm²: first Ta(NtBu)(NEt₂)₃ binds at O–H and loses NEt₂ as HNEt₂; then the grafted group loses NEt₂ as HNEt₂ to another O–H; and in this step the grafted group loses NEt₂ as HNEt₂ to another O–H", "sort": "later ligand exchange", "process": "Steps of this sort occur in a precursor's half-cycle of atomic layer deposition. These molecules and this surface are one of many combinations that were calculated for comparison, and need not be a working process.", "equation": "O–H* + (O)₂Ta(NtBu)(NEt₂)* → (O)₃Ta(NtBu)* + HNEt₂", "notation": "A star marks what is bound to the surface. The atoms before a grafted atom count the surface's hydrogens that its ligands have taken, and it may be bonded to more. NtBu is tert-butylimido and NEt₂ is diethylamido.", "surface": "hydroxylated α-Al₂O₃(0001), with 15.3 bridging OH per nm², carrying the product of O–H* + Ta(NtBu)(NEt₂)₃ → O–Ta(NtBu)(NEt₂)₂* + HNEt₂, and then of O–H* + O–Ta(NtBu)(NEt₂)₂* → (O)₂Ta(NtBu)(NEt₂)* + HNEt₂. Its Ta atom is bonded to two O and one OH of the face's own", "molecules": ["Ta(NtBu)(NEt₂)₃, (tert-butylimido)tris(diethylamido)tantalum (TBTDET)", "HNEt₂, diethylamine"], "series": [{"series": "on several surfaces: first Ta(NtBu)(NEt₂)₃ binds at X–H and loses NEt₂ as HNEt₂; then the grafted group loses NEt₂ as HNEt₂ to another X–H; and in this step the grafted group loses NEt₂ as HNEt₂ to another X–H", "what_changes": "the surface", "here": "hydroxylated α-Al₂O₃(0001), with 15.3 bridging OH per nm²"}, {"series": "on hydroxylated α-Al₂O₃(0001), with 15.3 bridging OH per nm²: Ta(NtBu)(NEt₂)₃ loses one NEt₂ after another, the first as it arrives from the gas", "what_changes": "the number of ligands already lost", "here": 2}], "method": {"slab": "The slab was cut from the bulk crystal, with 4 Al–O₃–Al layers, of which the lowest is held. Each outer Al was replaced by three H. Its back is bare and relaxed. The cell has r²SCAN+rVV10's own lattice constants. For this record DFT relaxed all but the 35 held atoms of the slab's 182 (Al₄₉TaC₈H₃₈N₂O₈₄), in a periodic cell of 12.58 by 12.58 Å at 120° (1.37 nm²) that is 25 Å high. Any DFT that went into making the slab beforehand, as for its lattice constants, was done in our DFT code, another plane-wave PAW code.", "dft": "Plane-wave PAW DFT in VASP 6.6.1, with a cutoff of 500 eV, the Γ point alone, Gaussian smearing of 0.01 eV and a dipole correction. Each gas is one molecule in a box, at the same cutoff. The PAW datasets are VASP's Al, C_GW_new, H_GW, N_GW_new, O_GW_new and Ta_sv_GW, whose projectors are applied in real space on slabs. Structures were converged on r²SCAN+rVV10's own forces, to 0.03 eV/Å unless a doubt says otherwise, by our optimiser, in which a learned potential only chooses the next point. Each energy is then a single point from a fresh start, with its total moment held at a whole number. Where a closed shell on a slab had orbitals that polarise easily, or a narrow gap, a start with opposed moments was tried too, and a triplet if that won, if the gap was narrow or, in r²SCAN+rVV10, if one atom had filled and empty levels close together. A molecule with a small gap was tried at other total moments. Other methods began from r²SCAN+rVV10's moments, and on a slab kept an open shell's total. The lowest state is given, and that search can miss a lower one. The values in HSE06-D3(BJ), rev-vdW-DF2 and RPBE are such single points on r²SCAN+rVV10's structures, and not those methods' own minima or saddles. RPBE has no dispersion term, so can put a state that dispersion binds, as it does a large adsorbed molecule, far too high. Short launches in RPBE start each run, seed its spins, and print the charges of r²SCAN+rVV10's orbitals, which they then hold still. Their energies and forces, of which VASP can warn, aren't used.", "search": "Paths were searched with the potential PET-MAD (PET-MAD-S 1.6, learned from r²SCAN without spin), with D3(BJ) added. From 9 choices of reacting atoms it relaxed 210 poses with the bonds half made, tried to climb from 32 of them to saddles, and drove the bonds from 20 other starts, and found 47 paths, repeats included. The choices were of these sorts: at an OH bonded to two Al and one Ta, with that group's own hydrogen; at an OH bonded to two Al, with that group's own hydrogen; at an OH bonded to two Al and one Ta, with the proton of a neighbour, an OH bonded to two Al; at an OH bonded to two Al, with the proton of a neighbour, an OH bonded to two Al. A second learned potential made 186 further searches for saddles. The path that is given began as the second potential's proposal. 9 of the lowest paths were then tried in DFT. The record gives one that runs downhill from the gas if there is one, and otherwise the lowest, preferring those without side reactions. Each saddle has a negative curvature in DFT, and was followed down on both sides. A lower path, or another reaction altogether, may exist.", "zero_point_terms": "They are harmonic, from the vibrations of 15 atoms at and around the reacting bonds, with all the others held. Each is for r²SCAN+rVV10's own states, and needn't suit a method whose value is between others. None is given for a value whose free molecule isn't wholly among those atoms. DFT's are from central differences of 0.03 Å, which soften the turning of an X–H, so that a free H₂'s or HF's reads up to about 200i cm⁻¹. "}, "known_errors": ["This sort of step missed our check against measurements. Against 4 measured apparent activation energies, of silanes with silica's OH and of water with Al–CH₃, with zero-point terms added, r²SCAN+rVV10 was off by 0.27 eV on average (31% of their mean size), and too low in 2. On the same structures the error was 0.26 eV (30%) in HSE06-D3(BJ), 0.28 eV (33%) in rev-vdW-DF2, 0.48 eV (56%) in RPBE. Of 5 differences over 0.3 eV between those cases, r²SCAN+rVV10 had the right sign in 3, and was off by 0.45 eV (55%) on average. One reference was measured in supercritical CO₂, and one is our slope through two measured rates. No barrier of a metal precursor, or on a nitride, was checked. As a rough test of energies, one molecule's ligand exchanges in r²SCAN+rVV10 released this share of a whole cycle's measured heat, which includes the film's condensation: 72% for Al₂O₃. These checks, and any counts of repeated searches, are from calculations in our DFT code, another code. On our DFT code's structures for 81 cases, VASP's barriers and energies differed from that code's by a mean 0.016 eV in r²SCAN+rVV10 (1.4% of their mean size), by 0.009 eV or less in HSE06-D3(BJ) and RPBE (under 1%), and by 0.031 eV in rev-vdW-DF2 (3%). In the 38 quickest of 64 cases that were repeated whole, r²SCAN+rVV10's values differed by a median 0.013 eV (1%). But three of those searches ended with another path or site, and had values up to fourfold, or 1.5 eV, apart.", "In 97 random steps of this kind, searched with one potential, a second search with twice the tries found a path more than 0.1 eV lower, or one with no barrier, in 16, where barriers averaged 0.9 eV. Three slower ones hadn't ended, and neither search can find a mechanism that wasn't among its routes.", "In our DFT code, a finer k-mesh moved barriers and reaction energies by under 0.01 eV on average (under 1%), and by 0.17 eV at most.", "Energies are electronic ones, extrapolated to no smearing, with no zero-point, thermal or entropy terms and no spin–orbit coupling. They hold for this slab and coverage, and the slab's size wasn't varied for this case."], "reacting_bonds": {"site_and_mechanism": "at an OH bonded to two Al and one Ta, with that group's own hydrogen", "bonds_to_form": ["H134–N170"], "bonds_to_break": ["O113–H134"], "bonds_free_to_break_or_stay": ["Ta153–N170"]}, "outcome": "One saddle was found on the path. The path's largest rise is from the path's end to the products apart.", "values": [{"quantity": "barrier", "definition": "The energy of the saddle less that of the surface before the step. The path itself starts 0.06 eV above the latter, and no barrier between those two was calculated.", "eV": {"r²SCAN+rVV10": 0.26, "HSE06-D3(BJ)": 0.24, "rev-vdW-DF2": 0.22, "RPBE": 0.25}, "agreement": "The slab's 3 methods with dispersion span 0.04 eV, or 15% of r²SCAN+rVV10's value.", "zero_point_term_to_add_eV": {"r²SCAN+rVV10": -0.1}}, {"quantity": "reverse barrier", "definition": "The energy of the saddle less that of the path's end.", "eV": {"r²SCAN+rVV10": 0.72, "HSE06-D3(BJ)": 0.69, "rev-vdW-DF2": 0.68, "RPBE": 0.68}, "agreement": "The slab's 3 methods with dispersion span 0.04 eV, or 6% of r²SCAN+rVV10's value.", "zero_point_term_to_add_eV": {"r²SCAN+rVV10": -0.16}}, {"quantity": "largest rise", "definition": "Each method's own largest rise from one state to a later one, between the reactants and the products, among the states that it calculated. In r²SCAN+rVV10 it's from the path's end to the products apart.", "eV": {"r²SCAN+rVV10": 1.07, "HSE06-D3(BJ)": 0.99, "rev-vdW-DF2": 1.02, "RPBE": 0.25}, "agreement": "The slab's 3 methods with dispersion span 0.08 eV, or 7% of r²SCAN+rVV10's value."}, {"quantity": "reaction energy", "definition": "The energy of the products apart less that of the surface before the step. It's negative where the step releases energy. The surface after was relaxed from this path's end, and may not be in its lowest form.", "eV": {"r²SCAN+rVV10": 0.61, "HSE06-D3(BJ)": 0.55, "rev-vdW-DF2": 0.56, "RPBE": -0.96}, "agreement": "The slab's 3 methods with dispersion agree on the sign, and span 0.06 eV, or 10% of r²SCAN+rVV10's value. RPBE, without dispersion, has the opposite sign to r²SCAN+rVV10."}, {"quantity": "reaction energy before anything leaves", "definition": "The energy of the path's end less that of the surface before the step.", "eV": {"r²SCAN+rVV10": -0.45, "HSE06-D3(BJ)": -0.45, "rev-vdW-DF2": -0.46, "RPBE": -0.43}, "agreement": "The slab's 3 methods with dispersion agree on the sign, and span 0.01 eV, or 2% of r²SCAN+rVV10's value. RPBE, without dispersion, has the same sign as r²SCAN+rVV10.", "zero_point_term_to_add_eV": {"r²SCAN+rVV10": 0.07}}, {"quantity": "desorption energy of what leaves", "definition": "The energy of the products apart less that of the path's end. It includes the surface's relaxation afterwards, and no barrier to it was searched for.", "eV": {"r²SCAN+rVV10": 1.07, "HSE06-D3(BJ)": 0.99, "rev-vdW-DF2": 1.02, "RPBE": -0.53}, "agreement": "The slab's 3 methods with dispersion agree on the sign, and span 0.08 eV, or 7% of r²SCAN+rVV10's value. RPBE, without dispersion, has the opposite sign to r²SCAN+rVV10."}], "rate_constants": {"about": "log₁₀ of rates in s⁻¹ over one saddle at one site, by harmonic transition-state theory. Each takes its method's energies, and r²SCAN+rVV10's quantum vibrations of the atoms that the zero-point terms cover, with those under 50 cm⁻¹ raised to that. The spread is that of the methods with dispersion. It isn't the whole error, since tunnelling, other paths, anharmonic motion and the other atoms' entropy are left out. None is given where a barrier is too low for the theory, or from a molecule that the method binds by under 3kT. They haven't been checked against measurements, and aren't rates of growth or etching.", "tables": [{"of": "From the surface before the step over the saddle. The products lie above this saddle, so the whole step can be far slower.", "rates": [{"celsius": 100, "log10_per_second": {"r²SCAN+rVV10": 10.5, "HSE06-D3(BJ)": 10.7, "rev-vdW-DF2": 11.1, "RPBE": 10.6}, "spread_in_decades": 0.6}, {"celsius": 200, "log10_per_second": {"r²SCAN+rVV10": 11.0, "HSE06-D3(BJ)": 11.2, "rev-vdW-DF2": 11.4, "RPBE": 11.1}, "spread_in_decades": 0.4}, {"celsius": 300, "log10_per_second": {"r²SCAN+rVV10": 11.3, "HSE06-D3(BJ)": 11.5, "rev-vdW-DF2": 11.7, "RPBE": 11.4}, "spread_in_decades": 0.4}, {"celsius": 400, "log10_per_second": {"r²SCAN+rVV10": 11.6, "HSE06-D3(BJ)": 11.7, "rev-vdW-DF2": 11.9, "RPBE": 11.7}, "spread_in_decades": 0.3}]}, {"of": "Backwards from the path's end over the saddle. The molecule can desorb instead, so this doesn't rank gases by how readily they react.", "rates": [{"celsius": 100, "log10_per_second": {"r²SCAN+rVV10": 5.3, "HSE06-D3(BJ)": 5.7, "rev-vdW-DF2": 5.8, "RPBE": null}, "spread_in_decades": 0.5}, {"celsius": 200, "log10_per_second": {"r²SCAN+rVV10": 7.0, "HSE06-D3(BJ)": 7.2, "rev-vdW-DF2": 7.4, "RPBE": null}, "spread_in_decades": 0.4}, {"celsius": 300, "log10_per_second": {"r²SCAN+rVV10": 8.1, "HSE06-D3(BJ)": 8.3, "rev-vdW-DF2": 8.4, "RPBE": null}, "spread_in_decades": 0.3}, {"celsius": 400, "log10_per_second": {"r²SCAN+rVV10": 8.8, "HSE06-D3(BJ)": 9.0, "rev-vdW-DF2": 9.1, "RPBE": null}, "spread_in_decades": 0.3}]}]}, "notes": ["A separate search over sites and conformers found no product of this equation alone that lies more than 0.05 eV below this path's.", "HSE06-D3(BJ)'s exact exchange is on VASP's coarser grid (PRECFOCK = Fast). "], "states": {"about": "All of these are r²SCAN+rVV10's, unless a key names another method. An atom's number is its place in the cell, and a bonded neighbour is any atom within about 1.3 times the sum of the covalent radii, which at a saddle can be a mere contact. Energies count from the surface before the step, with any arriving gas far away. An imaginary wavenumber is from DFT's curvature along a direction that the optimiser's model gave, so its size is roughly a lower limit. A slab's gap and edges are those of the whole thin slab at its k-points, surface states and underside included, so they aren't the material's own. Where a molecule has no bound empty level, its LUMO is a state of its box. The dipole is the whole cell's, and is positive where its positive end is on top. Bader's charges are from VASP's smooth valence density, in basins that critic2 found, and in tests lay up to 0.23 e from those of our DFT code (about 6% of Si's, and 10% of H's). ", "in_order": [{"state": "the surface before the step", "is": "a minimum", "energy_eV": 0.0, "lengths_Å": {"H134–N170": 2.06, "O113–H134": 0.97, "Ta153–N170": 2.08}, "bonded_neighbours_Å": {"O113": "H134 0.97, Al109 1.85, Al99 2.04, Ta153 2.32", "H134": "O113 0.97", "Ta153": "N158 1.82, N170 2.08, O132 1.90, O121 1.93, O113 2.32", "N170": "C169 1.46, C171 1.47, Ta153 2.08"}, "bader_charges_e": {"O113": -1.47, "H134": 0.64, "Ta153": 2.65, "N170": -1.28}, "gap_eV": {"r²SCAN+rVV10": 3.99, "HSE06-D3(BJ)": 4.52}, "band_edges_from_the_vacuum_eV": {"r²SCAN+rVV10": {"highest_filled": -4.75, "lowest_empty": -0.76}, "HSE06-D3(BJ)": {"highest_filled": -5.34, "lowest_empty": -0.81}}, "dipole_e_Å": 0.59}, {"state": "the path's start", "is": "a minimum", "energy_eV": 0.06, "lengths_Å": {"H134–N170": 2.0, "O113–H134": 0.98, "Ta153–N170": 2.07}}, {"state": "the saddle", "is": "a saddle", "energy_eV": 0.26, "lengths_Å": {"H134–N170": 1.36, "O113–H134": 1.18, "Ta153–N170": 2.17}, "angles_deg": {"O113–H134–N170": 140, "Ta153–N170–H134": 75}, "imaginary_wavenumber_per_cm": 983, "bonded_neighbours_Å": {"O113": "H134 1.18, Al109 1.82, Al99 1.93, Ta153 2.22", "H134": "O113 1.18, N170 1.36, Ta153 2.24", "Ta153": "N158 1.82, N170 2.17, O132 1.90, O121 1.90, O113 2.22, H134 2.24", "N170": "H134 1.36, C169 1.46, C171 1.47, Ta153 2.17"}, "bader_charges_e": {"O113": -1.49, "H134": 0.57, "Ta153": 2.67, "N170": -1.26}, "gap_eV": {"r²SCAN+rVV10": 4.28, "HSE06-D3(BJ)": 4.81}, "dipole_e_Å": 0.61}, {"state": "the path's end", "is": "a minimum", "energy_eV": -0.45, "lengths_Å": {"H134–N170": 1.03, "O113–H134": 2.2, "Ta153–N170": 2.31}, "bonded_neighbours_Å": {"O113": "Al109 1.78, Al99 1.89, Ta153 2.03", "H134": "N170 1.03", "Ta153": "N158 1.85, N170 2.31, O132 1.88, O121 1.92, O113 2.03", "N170": "H134 1.03, C169 1.48, C171 1.49, Ta153 2.31"}, "bader_charges_e": {"O113": -1.5, "H134": 0.48, "Ta153": 2.71, "N170": -1.21}, "gap_eV": {"r²SCAN+rVV10": 3.92, "HSE06-D3(BJ)": 4.41}, "dipole_e_Å": 0.85}, {"state": "the surface after the step", "is": "a minimum", "bonded_neighbours_Å": {"O113": "Al109 1.80, Al99 1.93, Ta153 1.89", "Ta153": "N158 1.80, O113 1.89, O121 1.90, O132 1.91"}, "bader_charges_e": {"O113": -1.42, "Ta153": 2.69}, "gap_eV": {"r²SCAN+rVV10": 3.98, "HSE06-D3(BJ)": 4.58}, "band_edges_from_the_vacuum_eV": {"r²SCAN+rVV10": {"highest_filled": -5.08, "lowest_empty": -1.1}, "HSE06-D3(BJ)": {"highest_filled": -5.67, "lowest_empty": -1.09}}, "dipole_e_Å": 0.26}, {"state": "the leaving gas", "is": "a molecule of C₄H₁₁N", "lengths_Å": {"H134–N170": 1.02}, "bonded_neighbours_Å": {"H134": "N170 1.02", "N170": "H134 1.02, C171 1.46, C169 1.46"}, "bader_charges_e": {"H134": 0.39, "N170": -1.16}, "homo_lumo_gap_eV": {"r²SCAN+rVV10": 5.12, "HSE06-D3(BJ)": 5.58}}]}, "structures": {"about": "Positions in Å of the reacting groups and the atoms that hold them, with the vacuum along +z. The slab is periodic in its plane, so two bonded atoms may be printed a cell apart. The minima and saddles are r²SCAN+rVV10's.", "the path's start": "Al99 2.70 0.54 11.35; Al109 3.60 3.16 11.69; O113 2.44 2.07 12.60; O121 0.62 4.25 12.65; O132 -0.39 1.51 12.64; H134 2.77 1.64 13.42; Ta153 0.54 2.71 13.80; N158 -0.78 3.16 14.97; C168 0.67 0.12 15.89; C169 1.62 1.24 16.30; N170 1.95 2.11 15.18; C171 3.05 3.02 15.48; C172 2.74 4.07 16.54; H173 1.12 -0.50 15.11; H174 -0.27 0.53 15.50; H175 0.43 -0.51 16.75; H176 2.55 0.80 16.68; H177 1.17 1.80 17.13; H178 3.93 2.43 15.81; H179 3.33 3.55 14.56; H180 2.50 3.62 17.51; H181 3.59 4.74 16.69; H182 1.88 4.68 16.23", "the saddle": "Al99 2.70 0.57 11.41; Al109 3.59 3.14 11.71; O113 2.45 2.06 12.62; O121 0.62 4.25 12.63; O132 -0.38 1.51 12.62; H134 2.65 1.74 13.74; Ta153 0.62 2.69 13.71; N158 -0.59 3.10 15.00; C168 1.01 0.00 15.75; C169 2.00 1.10 16.10; N170 2.25 2.04 15.00; C171 3.19 3.09 15.41; C172 2.66 4.10 16.43; H173 1.39 -0.63 14.94; H174 0.05 0.42 15.43; H175 0.82 -0.62 16.63; H176 2.96 0.65 16.39; H177 1.62 1.64 16.97; H178 4.10 2.60 15.82; H179 3.49 3.64 14.51; H180 2.42 3.63 17.39; H181 3.42 4.86 16.61; H182 1.76 4.59 16.05", "the path's end": "Al99 2.69 0.60 11.43; Al109 3.58 3.14 11.71; O113 2.41 2.09 12.56; O121 0.64 4.21 12.60; O132 -0.39 1.50 12.60; H134 2.61 0.90 14.39; Ta153 0.76 2.59 13.62; N158 -0.39 3.04 14.99; C168 0.66 -0.26 15.81; C169 1.69 0.77 16.23; N170 2.20 1.55 15.08; C171 3.30 2.47 15.47; C172 2.88 3.55 16.44; H173 1.10 -1.01 15.14; H174 -0.17 0.22 15.29; H175 0.27 -0.77 16.69; H176 2.53 0.29 16.74; H177 1.23 1.48 16.92; H178 4.13 1.87 15.90; H179 3.66 2.92 14.55; H180 2.62 3.16 17.42; H181 3.71 4.25 16.57; H182 2.02 4.11 16.05"}, "run_times": ["search for the lowest product with the learned potential PET-MAD and D3(BJ), 3 runs (182 to 214 atoms): 906 to 1,731 s each on 16 vCPUs (AMD EPYC, Intel Xeon).", "first guesses at the step's saddles with the learned potential PET-MAD and D3(BJ), 3 runs (182 to 214 atoms): 814 to 1,987 s each on 16 vCPUs (AMD EPYC, Intel Xeon).", "relaxations with a learned potential, and not DFT, 3 runs (166 to 198 atoms): 16 to 88 s each on one shared H100.", "checks of the proposed structures with the learned potential PET-MAD and D3(BJ), 4 runs (182 to 214 atoms): 140 to 489 s each on 8 vCPUs (AMD EPYC).", "r²SCAN+rVV10 relaxation in VASP, with the learned potential PET-MAD choosing the steps, 16 runs (154 to 198 atoms): 378 to 1,826 s each on 32 vCPUs (AMD EPYC).", "r²SCAN+rVV10 single point in VASP, after a rough start in RPBE, 19 runs (154 to 198 atoms): 377 to 2,344 s each on 32 vCPUs (AMD EPYC, Intel Xeon).", "r²SCAN+rVV10 relaxation of a molecule in VASP, with the learned potential PET-MAD choosing the steps, 4 runs (16 to 60 atoms): 216 to 10,373 s each on 8 vCPUs (AMD EPYC, Intel Xeon).", "r²SCAN+rVV10 single point of a molecule in VASP, after a rough start in RPBE, 3 runs (16 to 60 atoms): 158 to 780 s each on 8 vCPUs (AMD EPYC, Intel Xeon).", "search for the step's paths with the learned potential PET-MAD and D3(BJ) (182 atoms): 4,981 s on 16 vCPUs (Intel Xeon).", "searches for saddles and their ends with a learned potential, and not DFT, 3 runs (182 atoms): 41 to 167 s each on one shared H100.", "turning groups about their bonds, with no energies: 4 s on 4 vCPUs (AMD EPYC).", "r²SCAN+rVV10 search for saddles and their ends in VASP, with the learned potential PET-MAD choosing the steps (182 atoms): 13,635 s on 32 vCPUs (AMD EPYC).", "rev-vdW-DF2 single point of a molecule in VASP, after a rough start in RPBE (16 atoms): 84 s on 8 vCPUs (AMD EPYC).", "RPBE single point of a molecule in VASP, after a rough start in RPBE (16 atoms): 44 s on 8 vCPUs (AMD EPYC).", "HSE06-D3(BJ) single point of a molecule in VASP, after a rough start in RPBE (16 atoms): 64 s on 8 vCPUs (AMD EPYC).", "rev-vdW-DF2 single point in VASP, after a rough start in RPBE, 4 runs (166 to 182 atoms): 832 to 1,613 s each on 16 vCPUs (AMD EPYC, Intel Xeon).", "RPBE single point in VASP, after a rough start in RPBE, 4 runs (166 to 182 atoms): 722 to 1,105 s each on 16 vCPUs (AMD EPYC, Intel Xeon).", "HSE06-D3(BJ) single point in VASP, after a rough start in RPBE, 4 runs (166 to 182 atoms): 3,076 to 3,989 s each on 32 vCPUs (AMD EPYC, Intel Xeon).", "r²SCAN+rVV10 force constants by finite differences in VASP, 4 runs (166 to 182 atoms): 4,405 to 14,117 s each on 32 vCPUs (AMD EPYC, Intel Xeon).", "r²SCAN+rVV10 force constants by finite differences in VASP (16 atoms): 2,947 s on 8 vCPUs (AMD EPYC)."]}